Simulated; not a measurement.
{"formula": "Ni7Pt3", "space_group": "C2/m", "property": "magnetocrystalline anisotropy and orbital moments", "method": {"name": "r²SCAN with spin–orbit coupling, in the projected form, by second variation, summed by tetrahedra, without the spins' canting", "program": "dft", "known_error": "On 20 ferromagnetic metals in our tests, given their measured structures and orders, it had the measured easy direction for 16 and the anisotropy constant within a factor of two for 10, but another order can reverse its sign. r²SCAN has no unique form for spins that can tilt. On 60 random magnets with small cells, in the DFT code but with smearing, older PAW data and coarser k-meshes, the spin–orbit part in its multicollinear form, which we trust less, differed from the projected form's by a median of 21%, and had the other sign for 6."}, "notes": ["The anisotropy field is 2K/M, the magnetic hardness is √(K/μ₀M²), and the bound on the energy product is for a coercivity as large as that field.", "With so heavy an element, second variation can be a third off a self-consistent result.", "The anisotropy is for 0 K, and includes the dipolar energy. We haven't tested the orbital moments against measurements.", "An element's sites are numbered as they come in the structure.", "The remaining notes are on the crystal's structure and ground state.", "r²SCAN can give a metal moments that are too large, or that the real one lacks, and can choose the wrong order."], "values": {"anisotropy_constant_MJ_per_m3": 3.56, "anisotropy_energy_meV_per_magnetic_atom": 0.39, "easy_axis": "[0.19 0 1]", "hard_axis": "[4 0 −3]", "direction_is_clear_of_the_k_point_error": true, "anisotropy_field_T": 13, "magnetic_hardness_parameter": 3.13, "bound_on_the_energy_product_kJ_per_m3": 91, "spin_magnetisation_T": 0.68, "orbital_moments_μB": {"spins along [0.19 0 1]": {"Ni1": 0.062, "Ni2": 0.057, "Ni3": 0.013, "Ni4": 0.043, "Pt1": 0.111, "Pt2": 0.104}, "spins along b": {"Ni1": 0.01, "Ni2": 0.02, "Ni3": 0.055, "Ni4": 0.046, "Pt1": 0.115, "Pt2": 0.106}}}, "structure": {"cell": {"a": 13.182, "b": 3.666, "c": 5.146, "beta": 102.18}, "sites": [["Ni", "2a", 0, 0, 0], ["Ni", "4i", 0.1991, 0, 0.5997], ["Ni", "4i", 0.4003, 0, 0.6956], ["Ni", "4i", 0.4024, 0, 0.1966], ["Pt", "2c", 0, 0, 0.5], ["Pt", "4i", 0.1963, 0, 0.1089]], "relaxed_in": "r²SCAN", "starting_structure": "a calculated one from the Alexandria database"}, "ground_state": {"method": "r²SCAN", "program": "dft", "energy_above_hull_meV_per_atom": 5, "magnetic_order": "ferromagnetic"}, "notes_on_the_results": {"notes": ["Spin–orbit coupling is added to the collinear state by second variation. In r²SCAN the spin moments within atomic spheres are Ni1 0.97, Ni2 0.93, Ni3 0.94, Ni4 0.89, Pt1 0.36, Pt2 0.37 μB. The magnetic atoms are taken to be those of Ni1, Ni2, Ni3 and Ni4.", "The easiest direction is [0.19 0 1]. Spins along b cost 0.386 meV per magnetic atom more, and along [4 0 −3], the hardest, 0.401. The barrier between the first two is K = 3.56 MJ/m³, to within about 0.15 from the k-points and how they are summed.", "In meV per magnetic atom, the energy along b less that along [0.19 0 1] is made of +0.375 from spin–orbit coupling in second variation with smearing, +0.011 from removing the smearing and +0.000 from the dipolar fields between the atoms (without a sample's shape). Half the change in each element's spin–orbit energy is Ni +0.020, Pt +0.305. That splits what two elements cause together equally between them, and would add up to the first part if second order were exact.", "Orbital moments are means over a site's atoms, projected on orthogonalised (Löwdin) atomic orbitals, in second variation, and positive where parallel to the atom's spin.", "The dipolar part is summed over the spin density of the run without spin–orbit coupling. It leaves out each atom's field on itself, taking an atom to be all the points that lie nearest to it.", "In its projected form, r²SCAN sees the spin density only along the direction that is being tested, so a tilt of the spins away from that direction has no exchange field. Symmetry lets the spins cant when they lie along some of these directions. The projected form leaves out the energy of that canting, which can exceed the whole anisotropy, and reverse its sign.", "The finest k-mesh has 9,072 points. The directions' energies are summed on it by tetrahedra, which have no smearing but converge more slowly with the k-mesh. The density, the spin and orbital moments and the elements' shares have a Gaussian smearing of 0.1 eV. The PAW data and the cutoff, of 627 eV, are the defaults of the DFT code."]}, "run_times": {"this_property": ["r²SCAN single point (10 atoms, 336 k-points, spin-polarised): 31 s on 8 vCPUs (Intel Xeon).", "NumPy and SciPy, dipolar sum over the spin density: 3 s on 8 vCPUs (Intel Xeon).", "r²SCAN single point with force-theorem magnetic anisotropy, continued from the converged state, 2 runs (10 atoms, 336 k-points, spin-polarised): 5.4 min (2,688-point k-mesh for the non-self-consistent bands) and 13 min (9,072-point k-mesh for the non-self-consistent bands) on 8 vCPUs (Intel Xeon).", "Together these used 2.6 vCPU-hours."]}}